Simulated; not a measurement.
{"formula": "Li3Mn2(HP2O7)(P2O7)", "space_group": "P1", "property": "magnetic ground state among collinear orders", "method": {"name": "r²SCAN+U (U = 1.7 eV on Mn)", "program": "dft", "known_error": "On oxides and halides with a U in our tests, it told rightly whether a magnet has a net moment or is an antiferromagnet in 158 of 184, missed measured ordered moments by 0.3 μB on average, and gave an order to 10 of 11 that really have none. Its competing phases and elements may have used any of our builds. Put on one zero, their energies agreed within 0.13 meV per atom in nine of ten, but about one magnetic run in fifty ended in another state."}, "notes": ["The moments are spins alone, and a site's is that within a sphere whose radius is about 0.4 of its atom's shortest bond.", "A label such as Mn1 counts that element's sites, in the structure's order.", "In our tests on oxides of divalent Mn or Ni, the gap in r²SCAN with a U was mostly too narrow, by up to 1.8 eV."], "caution": "Some of these results are doubtful; see the notes after them.", "values": {"magnetic_order": "antiferromagnetic", "kind_of_order_is_decided_in_this_method": true, "net_moment_μB_per_formula_unit": 0.0, "site_moments_μB": {"Mn1": [4.21, -4.21], "Mn2": [4.21, -4.21]}, "list_of_orders": [{"order": "the ground state's order (spins opposed in all of the Mn1–Mn1 pairs at 4.99 Å, none at 5.01 Å, all of the Mn1–Mn2 pairs at 6.26 Å and all at 6.45 Å)", "energy_meV_per_magnetic_atom": -1.5}, {"order": "spins opposed in all of the Mn1–Mn1 pairs at 4.99 Å, none at 5.01 Å, none of the Mn1–Mn2 pairs at 6.26 Å and all at 6.45 Å", "energy_meV_per_magnetic_atom": -1.5}, {"order": "spins opposed in all of the Mn1–Mn1 pairs at 4.99 Å, none at 5.01 Å, all of the Mn1–Mn2 pairs at 6.26 Å and none at 6.45 Å", "energy_meV_per_magnetic_atom": -1.4}, {"order": "parallel spins", "energy_meV_per_magnetic_atom": 0}]}, "structure": {"cell": {"a": 5.009, "b": 4.99, "c": 12.594, "alpha": 85.15, "beta": 83.12, "gamma": 62.66}, "sites": [["Li", "1a", 0, 0, 0], ["Li", "1a", 0.2024, 0.2748, 0.4355], ["Li", "1a", 0.7897, 0.6952, 0.5747], ["Mn", "1a", 0.075, 0.9925, 0.7476], ["Mn", "1a", 0.9148, 0.975, 0.2633], ["H", "1a", 0.5125, 0.9625, 0.007], ["P", "1a", 0.3932, 0.3609, 0.8807], ["P", "1a", 0.4388, 0.3353, 0.6503], ["P", "1a", 0.5527, 0.6354, 0.3591], ["P", "1a", 0.5923, 0.6036, 0.1303], ["O", "1a", 0.2084, 0.337, 0.5826], ["O", "1a", 0.2262, 0.7004, 0.8825], ["O", "1a", 0.2405, 0.9033, 0.3746], ["O", "1a", 0.254, 0.732, 0.1444], ["O", "1a", 0.2853, 0.1986, 0.9686], ["O", "1a", 0.2995, 0.2776, 0.7699], ["O", "1a", 0.4466, 0.6358, 0.6531], ["O", "1a", 0.5457, 0.3346, 0.3565], ["O", "1a", 0.6899, 0.6915, 0.2382], ["O", "1a", 0.7013, 0.7642, 0.0397], ["O", "1a", 0.7331, 0.2345, 0.8663], ["O", "1a", 0.7516, 0.0676, 0.6345], ["O", "1a", 0.7639, 0.2658, 0.1272], ["O", "1a", 0.7849, 0.6365, 0.425]], "relaxed_in": "r²SCAN+U (U = 1.7 eV on Mn)", "starting_structure": "a calculated one from the Alexandria database"}, "ground_state": {"method": "r²SCAN+U", "program": "dft", "energy_above_hull_meV_per_atom": 36}, "notes_on_the_results": {"notes": ["By their coarse meshes of k-points, the list's energies can be several meV off.", "Spins are opposed in all of the Mn1–Mn1 pairs at 4.99 Å and in all of the Mn2–Mn2 pairs at 4.99 Å. The spins form alternating (012) layers, 3.7 Å apart.", "This is the lowest state found from 16 collinear starts. The list's distances and energies, per Mn, are from rougher runs with fewer k-points, on the structure relaxed from parallel spins. With the full k-points, and relaxed only where that promised a gain, this state lies 1.5 meV per Mn below parallel spins. Relaxing this order promised next to no gain, so its structure is the one to which the parallel start relaxed. The list leaves out further states, from −1.4 up."]}}